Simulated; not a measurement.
{"formula": "KCaVBr6", "space_group": "C2/c", "property": "relaxed structure and formation energy", "method": {"name": "r²SCAN+U+rVV10 (U = 1 eV on V)", "program": "dft", "known_error": "On oxides and halides with a U in our tests, it missed measured formation enthalpies by 0.03 eV per atom and volumes by 2% on average. Its competing phases and elements may have used any of our builds. Put on one zero, their energies agreed within 0.13 meV per atom in nine of ten, but about one magnetic run in fifty ended in another state."}, "notes": ["A learned potential took the relaxation's first steps, and DFT finished it. No distortion of lower symmetry was looked for, except any that an order of spins or orbitals brings, so the crystal may be unstable against one.", "The hull is built from a list of measured and predicted phases of these elements, in the same method. Most of those were relaxed by a learned potential and then loosely by DFT, which in a few left the potential's cell as it was.", "The energies of the metals with a U, and of O₂, F₂ and Cl₂, each have a shift that is fitted to measured formation enthalpies.", "A label such as Br1 counts that element's sites, in the structure's order.", "The crystal's structure is within 0.1 Å of space group P-31c.", "The formation energy is relative to bcc K, fcc Ca, V's fitted energy and solid Br₂.", "Our list of phases has no other structure of this formula, so none was compared.", "In our tests on five chlorides and bromides, the gap in r²SCAN with a U was up to 1.5 eV too narrow.", "r²SCAN+U+rVV10 can choose the wrong magnetic order, or give one to a crystal that really has none.", "With a U, an order of the d orbitals can distort a crystal far more than it really does."], "caution": "Some of these results are doubtful; see the notes after them.", "structure": {"cell": {"a": 7.054, "b": 12.35, "c": 13.496, "beta": 90.08}, "sites": [["K", "4a", 0, 0, 0], ["Ca", "4e", 0, 0.3354, 0.25], ["V", "4e", 0, 0.6676, 0.25], ["Br", "8f", 0.1276, 0.4825, 0.8636], ["Br", "8f", 0.1583, 0.192, 0.8625], ["Br", "8f", 0.2064, 0.1759, 0.3614]], "relaxed_in": "r²SCAN+U+rVV10 (U = 1 eV on V)", "before_relaxation": {"source": "a calculated one from the Alexandria database", "space_group": "P-31c", "cell": {"a": 7.166, "c": 14.311}, "sites": [["K", "2b", 0, 0, 0], ["Ca", "2c", "1/3", "2/3", 0.25], ["V", "2d", "2/3", "1/3", 0.25], ["Br", "12i", 0.0355, 0.3853, 0.6442]]}}, "values": {"formation_energy_eV_per_atom": -1.652, "energy_above_hull_meV_per_atom": 39, "band_gap_eV": 1.44, "gap_is_direct": true, "least_direct_gap_eV": 1.44, "density_g_per_cm3": 3.44, "volume_Å3_per_atom": 32.66, "magnetic_order": "ferromagnetic", "kind_of_order_is_decided_in_this_method": false, "net_moment_μB_per_formula_unit": 2.0, "dimensions_of_bonding": 3, "is_polar": false, "nearest_neighbours_Å": {"V–Br": 2.56, "Ca–Br": 2.87, "K–Br": 3.21}, "neighbours": {"K": "6 Br (4 at 3.21 and 2 at 3.22 Å) [KBr₆ octahedron]", "Ca": "6 Br at 2.87 Å [CaBr₆ octahedron, angles 77 to 96°]", "V": "6 Br (4 at 2.56 and 2 at 2.57 Å) [VBr₆ octahedron, angles 88 to 96°]", "Br1": "1 V at 2.57 Å, 1 Ca at 2.87 Å and 1 K at 3.21 Å", "Br2": "1 V at 2.56 Å, 1 Ca at 2.87 Å and 1 K at 3.21 Å", "Br3": "1 V at 2.56 Å, 1 Ca at 2.87 Å and 1 K at 3.22 Å"}, "lowest_mixture_of_other_formulas": [{"formula": "KCaBr3", "space_group": "Cmcm", "share_of_atoms": 0.556, "formation_energy_eV_per_atom": -2.205, "structure_is_from": "the Materials Project"}, {"formula": "VBr3", "space_group": "P-1", "share_of_atoms": 0.444, "formation_energy_eV_per_atom": -1.048, "structure_is_by_analogy": true}], "energy_above_that_mixture_meV_per_atom": 39}, "notes_on_the_results": {"notes": ["The crystal's relaxation began in space group P-31c with 18 atoms in the primitive cell, and didn't keep that symmetry.", "Through its 6 Br, Ca shares edges with 3 V. Through its 6 Br, V shares edges with 3 Ca. That count leaves out K.", "The magnetic order is undecided, since the lowest states are too close to rank with confidence. The spins lie 7.1 Å or more apart and hardly couple, so they would be paramagnetic at all but the lowest temperatures.", "The gap depends on the order: in r²SCAN+U+rVV10 and on the same k-points, another state, with opposed spins and no net moment, has a gap that is 0.07 eV wider.", "Occupations of the d shells' natural orbitals, out of 1 for each spin, with U = 1 eV on V: V, majority 1.00, 0.99, 0.31 × 2, 0.13 and minority 0.23 × 2, 0.08, 0.06 × 2.", "The electrons with a U may settle in several states, and this is the lowest that a search found in this cell. The orbitals with a U have less symmetry than the starting structure, and the atoms were free to follow.", "The band gap is direct, at a point near k = (0.07, 1, −0.4). Both edges of the gap belong to the majority spin. The conduction bands are as low at the zone-boundary point k = (0, 1, 0), to within 0.01 eV. Here k is in the reciprocal axes of the conventional cell."]}, "run_times": {"relaxation_and_ground_state": ["The learned potential PET-OMat, first guess at the structure, which DFT may not use (18 atoms): 10 s on 4 vCPUs (AMD EPYC).", "r²SCAN+U+rVV10 single point, 16 runs (spin-polarised): from 6 s (18 atoms, 16 k-points, light settings) to 39 s (36 atoms, 12 k-points, light settings) on 16 vCPUs, summing to 4.5 min.", "r²SCAN+U+rVV10 single point, 3 runs (18 atoms, light settings): from 14 s (16 k-points) to 34 s (12 k-points, spin-polarised) on 4 vCPUs (Intel Xeon), summing to 68 s.", "r²SCAN+U+rVV10 search for the lowest filling of the orbitals, 3 runs (18 atoms, 4 k-points, spin-polarised, light settings): 48 s to 7.4 min each on 4 vCPUs (Intel Xeon), summing to 14 min.", "r²SCAN+U+rVV10 relaxation, 5 runs (18 atoms, spin-polarised): from 36 s (75 k-points, 2 steps) to 71 s (16 k-points, 5 steps) on 16 vCPUs (Intel Xeon), summing to 4.2 min.", "r²SCAN+U+rVV10 single point with band energies, 3 runs (18 atoms, 75 k-points, spin-polarised): from 33 s (bands at 17 k-points) to 70 s (bands at 58 k-points) on 16 vCPUs (Intel Xeon), summing to 2.5 min.", "Together these used 4.0 vCPU-hours."]}}